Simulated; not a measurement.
{"formula": "MnOF", "space_group": "R-3m", "property": "electric field gradients and quadrupole couplings", "method": {"name": "r²SCAN+U (U = 1.7 eV on Mn)", "program": "dft", "known_error": "In our tests on 74 crystals, none a known magnet or with a U, 83 quadrupole couplings lay typically 10% from the measured ones, but small ones can be far off, and in four salts with nearly degenerate d orbitals Fe's Mössbauer splittings were mostly 1.6 to 3 times too large."}, "notes": ["The gradients are for atoms at rest. Vzz is the tensor's principal value of largest size. A coupling is the size of eQVzz/h, for the isotope's tabulated quadrupole moment Q (Stone, IAEA, INDC(NDS)-0833, 2021).", "The gradients are those of the magnetic state, whose order, uneven filling of the orbitals or slight distortion can give a site a gradient or an asymmetry that the structure's symmetry forbids. Where it makes a site's atoms differ, the largest is given. An NQR line leaves out the hyperfine field of that order, which would split it.", "The remaining notes are on the crystal's structure and ground state.", "In our tests on oxides, the gap in r²SCAN with a U missed measured ones by 0.5 eV on average, and was about as often too wide as too narrow.", "r²SCAN+U can choose the wrong magnetic order, or give one to a crystal that really has none."], "caution": "The crystal's structure or ground state is in some doubt; see the notes after the results.", "structure": {"cell": {"a": 3.694, "c": 15.451}, "sites": [["Mn", "6c", 0, 0, 0.2397], ["O", "6c", 0, 0, 0.121], ["F", "6c", 0, 0, 0.3666]], "relaxed_in": "r²SCAN+U (U = 1.7 eV on Mn)", "starting_structure": "a calculated one from the Open Quantum Materials Database"}, "values": {"sites": {"Mn": {"Vzz_1e21_V_per_m2": 1.72, "asymmetry": 0.0, "Vzz_axis": "along c (along its bonds to F and O)", "isotope": "55Mn", "quadrupole_coupling_size_MHz": 13.7, "highest_NQR_line_MHz": 4.12}, "O": {"Vzz_1e21_V_per_m2": 4.36, "asymmetry": 0.0, "isotope": "17O", "quadrupole_coupling_size_MHz": 2.7, "highest_NQR_line_MHz": 0.809}, "F": {"Vzz_1e21_V_per_m2": 7.09, "asymmetry": 0.0}}}, "ground_state": {"method": "r²SCAN+U", "program": "dft", "energy_above_hull_meV_per_atom": 235, "magnetic_order": "antiferromagnetic"}, "notes_on_the_results": {"notes": ["By Löwdin's projections, Mn's d orbitals hold 4.99 electrons, and dxy + dx²−y² − (dxz + dyz)/2 − dz² is +0.37, with z along the axis of Vzz. These counts move charge from anions to cations, so they compare only between sites with like neighbours, and to about 0.03 electron. A positive imbalance makes Vzz more positive, but uneven p orbitals, which aren't counted, often outweigh it.", "The remaining notes are on the crystal's structure and ground state.", "Another structure of this formula, one from the Materials Project in space group Cmmm, lies 222 meV per atom below the crystal.", "The electrons with a U may settle in several states, and this is the lowest that a search found in this cell."]}, "run_times": {"this_property": ["r²SCAN+U single point with electric field gradients (6 atoms, 700 k-points, spin-polarised): 43 s on 4 vCPUs (Intel Xeon).", "r²SCAN+U single point (6 atoms, 700 k-points, spin-polarised): 31 s on 4 vCPUs (AMD EPYC).", "Together these used 4.9 vCPU-minutes."]}}